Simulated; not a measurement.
{"formula": "NiPdSi2", "space_group": "Pmc2_1", "property": "orbital make-up of the electronic states", "method": {"name": "r²SCAN, with Löwdin's projections of the states", "program": "our DFT code", "known_error": "In our tests on 61 crystals, our DFT code and VASP agreed within 0.05 eV on a centre and 1 point on a share nine times in ten, but another choice of orbitals often changes a share by 10 to 60% of itself, and typically moves a centre by 0.1 eV, or by 0.3 for an early metal's d and 0.7 for a metal's p."}, "notes": ["Our DFT code projects the states on free atoms' orbitals, made orthogonal by Löwdin's method, and our own script averages over energy, so counts and shares are approximate.", "A shell's centre is the mean energy of the middle 80% of its filled states, over all its element's atoms, and its marks are the means around their 10% and 90% points. Its count includes its share of the bonds, so a formally empty shell has one too.", "Energies are from the Fermi level, and states are counted down to −12 eV, or −17 for Si 3p. A shell may have gaps between its marks, so its centre is a mean and needn't be a level. Weight in a distant band can pull a mark far out, and the centre too.", "Densities of states are of both spins, and are converged to about 5%, except beside narrow peaks and in dips. Those at the Fermi level are averaged over about 0.1 eV, so beside a steep edge they take in its tail.", "The rest of the states lies in shells that aren't named, such as most elements' outer s, or in no orbital, as between the atoms. Most metals' empty p shells aren't projected on, so their neighbours' counts and shares take in part of that weight."], "structure": {"cell": {"a": 3.366, "b": 5.888, "c": 5.375}, "sites": [["Ni", "2a", 0, 0.0548, 0], ["Pd", "2b", 0.5, 0.4339, 0.0076], ["Si", "2a", 0, 0.3046, 0.3309], ["Si", "2b", 0.5, 0.1519, 0.6854]], "relaxed_in": "r²SCAN", "starting_structure": "a calculated one from the Materials Project"}, "values": {"filled_shells": {"Ni 3d": {"electrons_per_atom": 8.9, "centre_eV": -3.04, "lower_mark_eV": -4.8, "upper_mark_eV": -1.7}, "Pd 4d": {"electrons_per_atom": 9.2, "centre_eV": -4.68, "lower_mark_eV": -6.9, "upper_mark_eV": -2.6}, "Si 3p": {"electrons_per_atom": 2.8, "centre_eV": -4.63, "lower_mark_eV": -8.8, "upper_mark_eV": -1.3}}, "states_at_the_fermi_level_per_eV_per_atom": 0.25, "mean_states_per_eV_per_atom_in_ranges_from_the_fermi_level": {"−1.5 to 0 eV": 0.29, "−0.3 to 0 eV": 0.25, "0 to 0.3 eV": 0.27, "0 to 1.5 eV": 0.32}, "shares_at_the_fermi_level_percent": {"Si 3p": 41, "Ni 3d": 27, "Pd 4d": 15, "the rest": 17}, "states_at_the_fermi_level_per_eV_per_atom_of_its_element": {"Ni 3d": 0.27, "Pd 4d": 0.15, "Si 3p": 0.2}}, "ground_state": {"method": "r²SCAN", "program": "our DFT code", "energy_above_hull_meV_per_atom": 29, "magnetic_order": "none"}, "notes_on_the_results": {"notes": ["Within 1.5 eV of the Fermi level the density of states, per eV and atom and averaged over about 0.1 eV, is highest (0.51) at the lower end of that range. Within 1.5 eV of the Fermi level it is lowest (0.23) at −0.45 eV."]}, "run_times": {"this_property": ["Our DFT code, r²SCAN single point with density of states (8 atoms, 462 k-points, 2,640-point k-mesh for the density of states): 24 s on 16 vCPUs (AMD EPYC)."]}}